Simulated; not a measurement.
{"formula": "InGaP2S8", "space_group": "P222", "property": "dielectric response", "method": {"name": "r²SCAN perturbation theory for the field, and r²SCAN+rVV10 finite displacements for the vibrations, at 0 K", "program": "dft", "known_error": "In our tests against measurements, in r²SCAN, electronic permittivities of main-group and closed-shell compounds were typically 4% too high (65 crystals), and static ones under 20 were 4% off (85, mostly measured at room temperature)."}, "notes": ["The indices and the reflectance, at normal incidence, hold well below the gap and above the vibrations, and the polarisability is by Clausius and Mossotti's relation. A single permittivity is a mean over directions, and the single index and the reflectance follow from the mean electronic permittivity. The principal indices are listed lowest first, and the birefringence is their spread.", "Tensors have x along a and y in the plane of a and b, and a Born tensor is that of the atom at its site's listed position, with a row for each direction of the field. An element's sites are numbered in the structure's order.", "The listed frequencies are harmonic, at Γ and transverse, with each degenerate set given once. Stability away from Γ wasn't calculated.", "The remaining notes are on the crystal's structure and ground state.", "The gap in r²SCAN+rVV10 is typically 20 to 30% too narrow, by our tests."], "caution": "Some of these results are doubtful; see the notes after them.", "structure": {"cell": {"a": 5.743, "b": 6.104, "c": 9.228}, "sites": [["In", "1a", 0, 0, 0], ["Ga", "1g", 0, 0.5, 0.5], ["P", "1c", 0, 0.5, 0], ["P", "1h", 0.5, 0.5, 0.5], ["S", "4u", 0.2103, 0.2975, 0.1236], ["S", "4u", 0.278, 0.299, 0.6149]], "relaxed_in": "r²SCAN+rVV10", "starting_structure": "a calculated one, made by putting other elements into a structure from the Materials Project or the Crystallography Open Database and relaxing it with the learned potential PET-OMat"}, "values": {"static_permittivity": 5.59, "electronic_permittivity": 4.05, "ionic_permittivity": 1.54, "refractive_index": 2.01, "principal_refractive_indices": [1.928, 2.042, 2.066], "birefringence": 0.137, "reflectance_below_the_gap": 0.113, "electronic_polarisability_Å3_per_formula_unit": 38.9, "static_permittivity_tensor": [[6.3, 0, 0], [0, 5.86, 0], [0, 0, 4.62]], "electronic_permittivity_tensor": [[4.27, 0, 0], [0, 4.17, 0], [0, 0, 3.72]], "born_charges_e": [{"site": "In", "mean": 2.45, "tensor": [[1.33, 0, 0], [0, 4.49, 0], [0, 0, 1.53]]}, {"site": "Ga", "mean": 2.17, "tensor": [[3.96, 0, 0], [0, 0.94, 0], [0, 0, 1.62]]}, {"site": "P1", "mean": 2.39, "tensor": [[1.42, 0, 0], [0, 4.01, 0], [0, 0, 1.72]]}, {"site": "P2", "mean": 2.47, "tensor": [[4.72, 0, 0], [0, 1.2, 0], [0, 0, 1.5]]}, {"site": "S1", "mean": -1.19, "tensor": [[-0.72, 0.16, -0.26], [0.38, -2.03, 0.37], [-0.33, 0.11, -0.81]]}, {"site": "S2", "mean": -1.18, "tensor": [[-2.13, -0.2, 0.19], [-0.11, -0.63, 0.27], [0.03, 0.42, -0.79]]}], "infrared_active_frequencies_cm-1": [32, 37, 49, 64, 66, 79, 91, 105, 113, 194, 195, 195, 211, 249, 287, 304, 307, 312, 335, 368, 378, 525, 528, 533, 538, 559, 561], "permittivity_that_each_adds": [0.02, 0.03, 0.0, 0.07, 0.15, 0.01, 0.05, 0.06, 0.04, 0.0, 0.0, 0.0, 0.0, 0.24, 0.16, 0.0, 0.01, 0.01, 0.0, 0.13, 0.23, 0.06, 0.09, 0.04, 0.0, 0.08, 0.04], "other_optical_frequencies_cm-1": [135, 147, 334, 340, 407, 421], "highest_polar_longitudinal_frequency_cm-1": 582}, "ground_state": {"method": "r²SCAN+rVV10", "program": "dft", "energy_above_hull_meV_per_atom": 80, "magnetic_order": "none"}, "notes_on_the_results": {"notes": ["Of the 1.54 that the ions add to the mean permittivity, 0.24 comes from the vibration at 249 cm⁻¹ (kinetic energy 48% S and 45% In), 0.23 from that at 378 cm⁻¹ (71% S, 19% P and 11% Ga) and 0.16 from that at 287 cm⁻¹ (53% Ga and 42% S). The lowest vibration that adds 0.1 or more is at 66 cm⁻¹ (54% S, 34% In and 11% P), and adds 0.15. The polar vibrations' mean frequency, weighted by what each adds and taken over inverse squares, is 138 cm⁻¹. That leaves out those under 64 cm⁻¹, which together add only 0.05.", "The lowest optical vibration's kinetic energy is 64% S, 15% Ga and 14% In, and the highest one's 59% P and 39% S.", "In this method a strain lowers the structure's energy, so it is mechanically unstable, and these values are for it undistorted."]}, "run_times": {"this_property": ["r²SCAN+rVV10 finite-difference Γ-point phonons with their ground state (12 atoms, 75 k-points): 1.7 min on 16 vCPUs (AMD EPYC).", "r²SCAN DFPT permittivity and Born charges with their ground state (12 atoms, 75 k-points, further k-points of its own for the field's response): 29 s on 4 vCPUs (Intel Xeon 6975P-C).", "Together these used 29 vCPU-minutes."]}}